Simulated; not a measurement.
{"series": "Ta on Bi's site in different crystals", "what_changes": "the host, in order of its band gap", "about": "These values are gathered from the members' own records, and the series may have further members that aren't given here. A pair of members is compared in the methods that have both. The methods disagree on it if two put it in opposite orders, each by more than any stated margin, and it's otherwise too close to tell if one is within that margin. Signs are counted likewise. A percentage is null where the mean size is within the margin. Agreement between methods doesn't show that they're right.", "quantities": [{"quantity": "the donor level, at which it stops being positive, in eV below the conduction-band bottom", "methods_and_checks": ["Each member is one guest atom in a supercell at one k-point, corrected for the cell's size, and usually by a larger cell in r²SCAN, which in narrow gaps has four. With VASP its structures were searched for in PBEsol and relaxed in r²SCAN, with rVV10 where that is named. The hybrids HSE06 and DD-RSH-CAM, in our DFT code, start mainly from those and from each other's, and r²SCAN's levels are set against HSE06's band edges, so the three aren't independent. Spin–orbit coupling is left out. Where an element has several sites, members may be on different ones. A value that isn't settled is left out, and the members' own records have further doubts. On 104 measured levels r²SCAN was 14% of the gap off on average, which passed our mark. It missed on 3d metals on a site and in Ge. On 105 measured levels HSE06 was 13% of the gap off on average, which passed our mark. It missed on 3d metals on a site, on interstitials and in Ge. On 98 measured levels DD-RSH-CAM was 16% of the gap off on average, which passed our mark. It missed on 3d metals on a site, on interstitials, in Ge, on single acceptors, on interstitial hydrogen and on 3d metals. The tests of the method as it's run here weren't blind: the calculation, and our rules for which values count, were refined after results on those cases had been seen, though nothing was fitted to them. In earlier blind tests against measurement, all three passed our mark on hydrogen and missed it on single donors, and r²SCAN passed it on 3d metals and missed it on single acceptors. A level in the gap is never negative, so the tally of signs says nothing here."], "members": [{"member": "BiSbTe3 (P2/m)", "r²SCAN+rVV10": 0.09, "HSE06": 0.11, "DD-RSH-CAM": 0.08}, {"member": "Bi2Se3 (R-3m)", "note": "A hydrogen-like model gives it in each method.", "r²SCAN+rVV10": 0.0, "HSE06": 0.0, "DD-RSH-CAM": 0.0}, {"member": "Bi2Te3 (R-3m)", "r²SCAN+rVV10": 0.09, "HSE06": 0.12, "DD-RSH-CAM": 0.11}], "agreement": {"margin": 0.05, "all methods": {"on_each_member's_sign": {"agree": 2, "disagree": 0, "too_close_to_tell": 1}, "on_each_pair's_order": {"agree": 2, "disagree": 0, "too_close_to_tell": 1}}, "HSE06 against r²SCAN+rVV10": {"on_each_member's_sign": {"agree": 2, "disagree": 0, "too_close_to_tell": 1}, "on_each_pair's_order": {"agree": 2, "disagree": 0, "too_close_to_tell": 1}, "mean_difference": 0.0167, "mean_absolute_difference_as_percent_of_the_mean_size": 27.8, "mean_absolute_difference_in_changes_between_members_as_percent_of_their_mean_size": 33.3}, "DD-RSH-CAM against r²SCAN+rVV10": {"on_each_member's_sign": {"agree": 2, "disagree": 0, "too_close_to_tell": 1}, "on_each_pair's_order": {"agree": 2, "disagree": 0, "too_close_to_tell": 1}, "mean_difference": 0.00333, "mean_absolute_difference_as_percent_of_the_mean_size": 16.7, "mean_absolute_difference_in_changes_between_members_as_percent_of_their_mean_size": 33.3}}}, {"quantity": "formation energy from the elements at 0 K, with the Fermi level in mid-gap, in eV", "methods_and_checks": ["The guest comes from its element at 0 K, and any atom that it replaces returns to its own, so no compound limits their chemical potentials. The Fermi level is in the middle of HSE06's gap, and each method has its own lowest charge there. The elements have r²SCAN's structures and magnetic orders in each method, but for weak moments and moves worth under 0.05 eV, and any change that r²SCAN found in a larger supercell is added in each. Unless it's noted otherwise, the r²SCAN and rev-vdW-DF2 values are VASP's, shifted by our DFT code's difference from it on single points in r²SCAN. The HSE06 value comes from the same code and supercells as its levels, with no dispersion forces. The rev-vdW-DF2 value comes from single points in VASP on r²SCAN's structures and spins, at each charge within 0.5 eV of the lowest in r²SCAN. HSE06's and rev-vdW-DF2's formation energies haven't been checked against measurements."], "members": [{"member": "BiSbTe3 (P2/m)", "note": "HSE06's value rests on elemental Ta, and a hybrid is poorly suited to a metal with partly filled d bands.", "r²SCAN+rVV10": 0.47, "HSE06": 0.24, "rev-vdW-DF2": 0.69}, {"member": "Bi2Se3 (R-3m)", "note": "HSE06's value rests on elemental Ta, and a hybrid is poorly suited to a metal with partly filled d bands.", "r²SCAN+rVV10": -1.0, "HSE06": -1.37, "rev-vdW-DF2": -0.82}, {"member": "Bi2Te3 (R-3m)", "note": "HSE06's value rests on elemental Ta, and a hybrid is poorly suited to a metal with partly filled d bands.", "r²SCAN+rVV10": 0.51, "HSE06": 0.29, "rev-vdW-DF2": 0.78}], "agreement": {"margin": 0.1, "all methods": {"on_each_member's_sign": {"agree": 3, "disagree": 0}, "on_each_pair's_order": {"agree": 2, "disagree": 0, "too_close_to_tell": 1}}, "HSE06 against r²SCAN+rVV10": {"on_each_member's_sign": {"agree": 3, "disagree": 0}, "on_each_pair's_order": {"agree": 2, "disagree": 0, "too_close_to_tell": 1}, "mean_difference": -0.273, "mean_absolute_difference_as_percent_of_the_mean_size": 41.4, "mean_absolute_difference_in_changes_between_members_as_percent_of_their_mean_size": 9.9}, "rev-vdW-DF2 against r²SCAN+rVV10": {"on_each_member's_sign": {"agree": 3, "disagree": 0}, "on_each_pair's_order": {"agree": 2, "disagree": 0, "too_close_to_tell": 1}, "mean_difference": 0.223, "mean_absolute_difference_as_percent_of_the_mean_size": 33.8, "mean_absolute_difference_in_changes_between_members_as_percent_of_their_mean_size": 6.0}}}]}